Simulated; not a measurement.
{"material": "In₀.₃₁₂₅Al₀.₆₈₇₅N/In₀.₁₈₇₅Ga₀.₈₁₂₅N on GaN(0001)", "family": "junctions of wurtzite nitrides and oxides", "design": {"substrate": "GaN", "face": "0001", "first": "In0.3125Al0.6875N", "second": "In0.1875Ga0.8125N"}, "junction": "In₀.₃₁₂₅Al₀.₆₈₇₅N/In₀.₁₈₇₅Ga₀.₈₁₂₅N on GaN(0001)", "substrate": "GaN", "face": "0001", "method": "VASP 6.6.1, with our DFT code for larger cells. Each layer is strained to the substrate's lattice and relaxed in r²SCAN+rVV10. Its band edges are HSE06's, plus the shift that spin–orbit coupling gives the valence edge in r²SCAN. In the second layer, the runs without and with the coupling were repeated with a tighter solver, and the shift is from those. A superlattice of the two, relaxed in r²SCAN, lines them up. An alloy's conduction edge is the centre of its lowest unfolded valley. For both layers, our DFT code then relaxed the small cell and several random ones of 256 atoms in r²SCAN+rVV10, under the same strain, and calculated their levels in HSE06. The random cells' mean edges take the place of the small cell's. They are lined up with that cell by the mean potential at their atoms. The two programs' energies are matched at the small cell's highest filled and lowest empty levels, and our DFT code's unfolded weights are scaled to match VASP's in the small cell. The superlattice, the spin–orbit shift and the structures that are shown are the small cell's.", "check_against_measurements": {"summary": "Against ten measured wurtzite junctions, all with GaN or ZnO as one side, changes in the barrier for holes were worse than predicting none. That comes from ScAlN on GaN, which missed a second-hand value (Jin et al., 2020, as quoted by Lonergan et al., 2026) by 0.79 eV. Our DFT code gives the same barrier within 0.01, and the cause is unchecked. Scandium was left out of these rules after that was seen. The other nine missed by 0.07 on average, where their measured barriers average only 0.11 and none is over 0.25, so they miss the bar too. Of four barriers for electrons, two came out at about half the measured value, and one at over twice it. Larger barriers are unchecked, and the gaps weren't scored.", "properties": {"barrier for electrons": {"bar": "missed, with only four measured junctions against the six needed, which were 0.18 eV off on barriers that average 0.33", "least_change_taken_as_resolved": "0.35 eV"}, "barrier for holes": {"bar": "missed, with an error in a change of 0.25 eV, or 0.09 without one junction with scandium, where predicting no change has 0.17 and the bar is half of that", "least_change_taken_as_resolved": "0.35 eV"}}, "failed": {"barrier for holes, counting one junction with scandium, which was then left out of the family": "an error in a change of 0.25 eV, against a bar of 0.09 and 0.17 for predicting no change"}}, "limits": "The atoms are at rest and the interfaces abrupt. Each layer is taken as coherent and uniform, whether or not it could be grown so. This method's gaps are mostly too small, by up to about 0.3 eV in cubic III–V compounds, 0.5 in cubic II–VI ones and 0.9 in ZnO, so it can close a narrow gap that is really open. On this polar face the layers' polarisation gives them fields. The barriers are the steps at the interfaces, without those. In both layers, the small cell lines indium up in a chain, which tends to lift and split its top valence levels. That is why the edges are from larger cells. The splitting and the structures that are shown, the superlattice's too, have the chain, and aren't the random alloy's. The random cells' standard errors are only from the scatter between them, and their edges aren't known to have converged with their size. In the first layer, the highest level of some random cells is a tail state with little of Γ's weight, and their band itself lies lower. The line-up is the mean over two cuts of the alloy's cell, of which the first is shown. The check against measurements was made without the larger cells or the tighter solver, so it doesn't test those steps.", "definition": "A barrier is the step in energy that a carrier meets in passing from the first layer into the second, as the mean of the superlattice's two interfaces. For electrons it is the second layer's conduction edge less the first's, and for holes the first layer's valence edge less the second's.", "barriers_eV": {"HSE06": {"electrons": -0.313, "holes": -0.373}, "HSE06 with spin–orbit coupling": {"electrons": -0.313, "holes": -0.373}}, "alignment_as_calculated": "of type I, with both carriers in the second layer, though its smaller barrier is near enough to zero for the method's error to change the type", "fields_along_0001_in_the_superlattices_layers_MV_per_cm": [2.3, -0.7], "first_layer": {"material": "In0.3125Al0.6875N", "cell": "one special quasirandom structure of 32 atoms, and 12 random cells of 256 for its edges", "unstrained_a_by_Vegards_law_A": 3.24, "mean_strain_in_plane_percent": -1.79, "strain_along_growth_axis_percent": 1.56, "mean_tensile_stress_in_plane_GPa": -6.6, "mean_bond_lengths_A": {"Al–N": 1.904, "In–N": 2.098}, "band_gap_eV": {"HSE06": 3.202, "HSE06 with spin–orbit coupling": 3.204}, "standard_errors_of_the_random_cells_mean_eV": {"valence_edge": 0.03, "conduction_edge": 0.014, "gap": 0.041}, "small_cells_HSE06_valleys_above_its_own_conduction_edge_eV": {"Γ": [0.0], "U": [1.99, 1.97, 1.98], "K": [2.48], "M": [2.93, 2.83, 2.87]}, "small_cells_r2SCAN_splitting_of_top_two_valence_bands_by_strain_and_its_low_symmetry_eV": 0.048, "small_cells_own_highest_level_above_the_valence_edge_eV": 0.285, "structure_before_relaxing": {"cell_A": [[6.364, 0.0, 0.0], [-3.182, 5.511, 0.0], [0.0, 0.0, 10.517]], "symbols": ["In", "N", "Al", "N", "In", "N", "Al", "N", "In", "N", "Al", "N", "Al", "N", "Al", "N", "Al", "N", "In", "N", "Al", "N", "Al", "N", "In", "N", "Al", "N", "Al", "N", "Al", "N"], "positions_A": [[0.0, 1.837, 1.315], [0.0, 1.837, 3.287], [1.591, 0.919, 3.944], [1.591, 0.919, 0.657], [0.0, 1.837, 6.573], [0.0, 1.837, 8.545], [1.591, 0.919, 9.203], [1.591, 0.919, 5.916], [-1.591, 4.593, 1.315], [-1.591, 4.593, 3.287], [0.0, 3.674, 3.944], [0.0, 3.674, 0.657], [-1.591, 4.593, 6.573], [-1.591, 4.593, 8.545], [0.0, 3.674, 9.203], [0.0, 3.674, 5.916], [3.182, 1.837, 1.315], [3.182, 1.837, 3.287], [4.773, 0.919, 3.944], [4.773, 0.919, 0.657], [3.182, 1.837, 6.573], [3.182, 1.837, 8.545], [4.773, 0.919, 9.203], [4.773, 0.919, 5.916], [1.591, 4.593, 1.315], [1.591, 4.593, 3.287], [3.182, 3.674, 3.944], [3.182, 3.674, 0.657], [1.591, 4.593, 6.573], [1.591, 4.593, 8.545], [3.182, 3.674, 9.203], [3.182, 3.674, 5.916]]}, "structure_after_relaxing": {"cell_A": [[6.364, 0.0, 0.0], [-3.182, 5.511, 0.0], [0.0, 0.0, 10.566]], "symbols": ["In", "N", "Al", "N", "In", "N", "Al", "N", "In", "N", "Al", "N", "Al", "N", "Al", "N", "Al", "N", "In", "N", "Al", "N", "Al", "N", "In", "N", "Al", "N", "Al", "N", "Al", "N"], "positions_A": [[0.009, 1.85, 1.301], [0.125, 1.922, 3.47], [1.629, 0.939, 4.003], [1.72, 0.966, 0.509], [0.05, 1.833, 6.659], [-0.001, 1.821, 8.774], [1.614, 0.907, 9.206], [1.754, 0.856, 5.891], [-1.614, 4.586, 1.371], [-1.599, 4.587, 3.526], [0.012, 3.693, 4.078], [-0.025, 3.708, 0.419], [-1.575, 4.604, 6.581], [-1.602, 4.602, 8.51], [-0.013, 3.692, 9.158], [0.016, 3.816, 5.956], [3.161, 1.853, 1.224], [3.048, 1.931, 3.179], [4.719, 0.939, 4.03], [4.633, 0.986, 0.528], [3.177, 1.831, 6.654], [3.162, 1.834, 8.541], [4.733, 0.914, 9.197], [4.655, 0.846, 6.135], [1.605, 4.571, 1.31], [1.595, 4.445, 3.44], [3.168, 3.646, 4.045], [3.195, 3.531, 0.451], [1.594, 4.579, 6.652], [1.594, 4.582, 8.562], [3.185, 3.658, 9.139], [3.186, 3.655, 5.988]]}}, "second_layer": {"material": "In0.1875Ga0.8125N", "cell": "one special quasirandom structure of 32 atoms, and 6 random cells of 256 for its edges", "unstrained_a_by_Vegards_law_A": 3.25, "mean_strain_in_plane_percent": -2.09, "strain_along_growth_axis_percent": 1.33, "mean_tensile_stress_in_plane_GPa": -8.6, "mean_bond_lengths_A": {"Ga–N": 1.942, "In–N": 2.092}, "band_gap_eV": {"HSE06": 2.516, "HSE06 with spin–orbit coupling": 2.517}, "standard_errors_of_the_random_cells_mean_eV": {"valence_edge": 0.007, "conduction_edge": 0.005, "gap": 0.012}, "small_cells_HSE06_valleys_above_its_own_conduction_edge_eV": {"Γ": [0.0], "U": [2.42, 2.39, 2.42], "K": [3.28], "M": [3.66, 3.71, 3.66]}, "small_cells_r2SCAN_splitting_of_top_two_valence_bands_by_strain_and_its_low_symmetry_eV": 0.085, "small_cells_own_highest_level_above_the_valence_edge_eV": 0.098, "structure_before_relaxing": {"cell_A": [[6.364, 0.0, 0.0], [-3.182, 5.511, 0.0], [0.0, 0.0, 10.697]], "symbols": ["In", "N", "Ga", "N", "Ga", "N", "Ga", "N", "Ga", "N", "Ga", "N", "Ga", "N", "Ga", "N", "In", "N", "Ga", "N", "Ga", "N", "Ga", "N", "Ga", "N", "In", "N", "Ga", "N", "Ga", "N"], "positions_A": [[0.0, 1.837, 1.337], [0.0, 1.837, 3.343], [1.591, 0.919, 4.011], [1.591, 0.919, 0.669], [0.0, 1.837, 6.686], [0.0, 1.837, 8.691], [1.591, 0.919, 9.36], [1.591, 0.919, 6.017], [-1.591, 4.593, 1.337], [-1.591, 4.593, 3.343], [0.0, 3.674, 4.011], [0.0, 3.674, 0.669], [-1.591, 4.593, 6.686], [-1.591, 4.593, 8.691], [0.0, 3.674, 9.36], [0.0, 3.674, 6.017], [3.182, 1.837, 1.337], [3.182, 1.837, 3.343], [4.773, 0.919, 4.011], [4.773, 0.919, 0.669], [3.182, 1.837, 6.686], [3.182, 1.837, 8.691], [4.773, 0.919, 9.36], [4.773, 0.919, 6.017], [1.591, 4.593, 1.337], [1.591, 4.593, 3.343], [3.182, 3.674, 4.011], [3.182, 3.674, 0.669], [1.591, 4.593, 6.686], [1.591, 4.593, 8.691], [3.182, 3.674, 9.36], [3.182, 3.674, 6.017]]}, "structure_after_relaxing": {"cell_A": [[6.364, 0.0, 0.0], [-3.182, 5.511, 0.0], [0.0, 0.0, 10.703]], "symbols": ["In", "N", "Ga", "N", "Ga", "N", "Ga", "N", "Ga", "N", "Ga", "N", "Ga", "N", "Ga", "N", "In", "N", "Ga", "N", "Ga", "N", "Ga", "N", "Ga", "N", "In", "N", "Ga", "N", "Ga", "N"], "positions_A": [[0.0, 1.831, 1.398], [0.0, 1.836, 3.53], [1.601, 0.894, 4.103], [1.576, 0.82, 0.508], [0.0, 1.843, 6.684], [0.0, 1.848, 8.648], [1.583, 0.909, 9.303], [1.594, 0.901, 6.061], [-1.578, 4.608, 1.277], [-1.497, 4.659, 3.253], [-0.0, 3.713, 4.037], [0.0, 3.76, 0.583], [-1.575, 4.587, 6.746], [-1.583, 4.582, 8.679], [-0.0, 3.677, 9.344], [-0.0, 3.688, 6.012], [3.182, 1.819, 1.348], [3.182, 1.734, 3.46], [4.763, 0.894, 4.103], [4.788, 0.82, 0.508], [3.182, 1.821, 6.741], [3.182, 1.839, 8.692], [4.781, 0.909, 9.303], [4.77, 0.901, 6.061], [1.578, 4.608, 1.277], [1.497, 4.659, 3.253], [3.182, 3.716, 4.077], [3.182, 3.776, 0.601], [1.575, 4.587, 6.746], [1.583, 4.582, 8.679], [3.182, 3.687, 9.339], [3.182, 3.674, 6.189]]}}, "superlattice_before_relaxing": {"cell_A": [[6.364, 0.0, 0.0], [-3.182, 5.511, 0.0], [0.0, 0.0, 31.903]], "symbols": ["In", "N", "Al", "N", "In", "N", "Al", "N", "In", "N", "Al", "N", "Al", "N", "Al", "N", "Al", "N", "In", "N", "Al", "N", "Al", "N", "In", "N", "Al", "N", "Al", "N", "Al", "N", "In", "N", "Al", "N", "In", "N", "Al", "N", "Al", "N", "In", "N", "In", "N", "Al", "N", "In", "N", "Ga", "N", "Ga", "N", "Ga", "N", "Ga", "N", "Ga", "N", "Ga", "N", "Ga", "N", "In", "N", "Ga", "N", "Ga", "N", "Ga", "N", "Ga", "N", "In", "N", "Ga", "N", "Ga", "N", "In", "N", "Ga", "N", "Ga", "N", "Ga", "N", "In", "N", "Ga", "N", "Ga", "N", "In", "N"], "positions_A": [[0.009, 1.85, 1.301], [0.125, 1.922, 3.47], [1.629, 0.939, 4.003], [1.72, 0.966, 0.509], [0.05, 1.833, 6.659], [-0.001, 1.821, 8.774], [1.614, 0.907, 9.206], [1.754, 0.856, 5.891], [-1.614, 4.586, 1.371], [-1.599, 4.587, 3.526], [0.012, 3.693, 4.078], [-0.025, 3.708, 0.419], [-1.575, 4.604, 6.581], [-1.602, 4.602, 8.51], [-0.013, 3.692, 9.158], [0.016, 3.816, 5.956], [3.161, 1.853, 1.224], [3.048, 1.931, 3.179], [4.719, 0.939, 4.03], [4.633, 0.986, 0.528], [3.177, 1.831, 6.654], [3.162, 1.834, 8.541], [4.733, 0.914, 9.197], [4.655, 0.846, 6.135], [1.605, 4.571, 1.31], [1.595, 4.445, 3.44], [3.168, 3.646, 4.045], [3.195, 3.531, 0.451], [1.594, 4.579, 6.652], [1.594, 4.582, 8.562], [3.185, 3.658, 9.139], [3.186, 3.655, 5.988], [0.009, 1.85, 11.867], [0.125, 1.922, 14.036], [1.629, 0.939, 14.569], [1.72, 0.966, 11.075], [-1.614, 4.586, 11.937], [-1.599, 4.587, 14.092], [0.012, 3.693, 14.644], [-0.025, 3.708, 10.985], [3.161, 1.853, 11.79], [3.048, 1.931, 13.745], [4.719, 0.939, 14.596], [4.633, 0.986, 11.094], [1.605, 4.571, 11.876], [1.595, 4.445, 14.006], [3.168, 3.646, 14.611], [3.195, 3.531, 11.017], [0.0, 1.831, 17.247], [0.0, 1.836, 19.379], [1.601, 0.894, 19.952], [1.576, 0.82, 16.357], [0.0, 1.843, 22.533], [0.0, 1.848, 24.496], [1.583, 0.909, 25.151], [1.594, 0.901, 21.91], [-1.578, 4.608, 17.125], [-1.497, 4.659, 19.102], [-0.0, 3.713, 19.886], [0.0, 3.76, 16.432], [-1.575, 4.587, 22.594], [-1.583, 4.582, 24.527], [-0.0, 3.677, 25.193], [0.0, 3.688, 21.861], [3.182, 1.819, 17.196], [3.182, 1.734, 19.308], [4.763, 0.894, 19.952], [4.788, 0.82, 16.357], [3.182, 1.821, 22.589], [3.182, 1.839, 24.541], [4.781, 0.909, 25.151], [4.77, 0.901, 21.91], [1.578, 4.608, 17.125], [1.497, 4.659, 19.102], [3.182, 3.716, 19.926], [3.182, 3.776, 16.45], [1.575, 4.587, 22.594], [1.583, 4.582, 24.527], [3.182, 3.687, 25.188], [3.182, 3.674, 22.038], [0.0, 1.831, 27.949], [0.0, 1.836, 30.081], [1.601, 0.894, 30.654], [1.576, 0.82, 27.059], [-1.578, 4.608, 27.828], [-1.497, 4.659, 29.804], [-0.0, 3.713, 30.588], [0.0, 3.76, 27.134], [3.182, 1.819, 27.899], [3.182, 1.734, 30.011], [4.763, 0.894, 30.654], [4.788, 0.82, 27.059], [1.578, 4.608, 27.828], [1.497, 4.659, 29.804], [3.182, 3.716, 30.628], [3.182, 3.776, 27.152]]}, "superlattice_after_relaxing": {"cell_A": [[6.364, 0.0, 0.0], [-3.182, 5.511, 0.0], [0.0, 0.0, 31.903]], "symbols": ["In", "N", "Al", "N", "In", "N", "Al", "N", "In", "N", "Al", "N", "Al", "N", "Al", "N", "Al", "N", "In", "N", "Al", "N", "Al", "N", "In", "N", "Al", "N", "Al", "N", "Al", "N", "In", "N", "Al", "N", "In", "N", "Al", "N", "Al", "N", "In", "N", "In", "N", "Al", "N", "In", "N", "Ga", "N", "Ga", "N", "Ga", "N", "Ga", "N", "Ga", "N", "Ga", "N", "Ga", "N", "In", "N", "Ga", "N", "Ga", "N", "Ga", "N", "Ga", "N", "In", "N", "Ga", "N", "Ga", "N", "In", "N", "Ga", "N", "Ga", "N", "Ga", "N", "In", "N", "Ga", "N", "Ga", "N", "In", "N"], "positions_A": [[0.018, 1.865, 1.365], [0.127, 1.914, 3.526], [1.625, 0.923, 4.071], [1.721, 0.971, 0.586], [0.047, 1.819, 6.695], [-0.008, 1.815, 8.789], [1.613, 0.904, 9.208], [1.749, 0.845, 5.938], [-1.564, 4.602, 1.473], [-1.595, 4.573, 3.606], [0.007, 3.679, 4.153], [-0.012, 3.71, 0.438], [-1.582, 4.594, 6.614], [-1.611, 4.6, 8.519], [-0.019, 3.692, 9.147], [0.01, 3.803, 6.011], [3.162, 1.836, 1.339], [3.044, 1.9, 3.264], [4.726, 0.93, 4.093], [4.643, 0.989, 0.627], [3.173, 1.824, 6.683], [3.155, 1.832, 8.549], [4.722, 0.91, 9.198], [4.65, 0.836, 6.179], [1.572, 4.584, 1.427], [1.586, 4.431, 3.532], [3.165, 3.627, 4.101], [3.199, 3.545, 0.726], [1.592, 4.568, 6.681], [1.592, 4.579, 8.571], [3.179, 3.654, 9.142], [3.183, 3.643, 6.023], [0.003, 1.857, 11.804], [0.122, 1.943, 13.94], [1.603, 0.951, 14.483], [1.723, 0.97, 11.057], [-1.618, 4.588, 11.896], [-1.596, 4.596, 14.026], [0.007, 3.695, 14.573], [-0.029, 3.719, 10.954], [3.156, 1.859, 11.775], [3.046, 1.946, 13.714], [4.736, 0.956, 14.52], [4.619, 0.989, 11.075], [1.598, 4.574, 11.841], [1.586, 4.458, 13.952], [3.166, 3.677, 14.54], [3.188, 3.53, 11.001], [0.057, 1.858, 17.282], [0.009, 1.836, 19.406], [1.599, 0.888, 19.973], [1.615, 0.844, 16.335], [-0.004, 1.839, 22.518], [-0.002, 1.846, 24.469], [1.58, 0.905, 25.103], [1.59, 0.892, 21.917], [-1.574, 4.625, 17.114], [-1.492, 4.665, 19.097], [-0.005, 3.71, 19.9], [0.009, 3.776, 16.446], [-1.575, 4.582, 22.589], [-1.582, 4.576, 24.507], [-0.0, 3.672, 25.158], [-0.007, 3.684, 21.861], [3.161, 1.852, 17.287], [3.178, 1.739, 19.374], [4.771, 0.886, 19.951], [4.79, 0.838, 16.592], [3.183, 1.814, 22.571], [3.181, 1.834, 24.513], [4.78, 0.903, 25.103], [4.771, 0.894, 21.904], [1.585, 4.59, 17.19], [1.501, 4.636, 19.148], [3.201, 3.726, 19.949], [3.184, 3.773, 16.442], [1.571, 4.583, 22.576], [1.578, 4.577, 24.498], [3.179, 3.684, 25.142], [3.182, 3.671, 22.047], [-0.003, 1.819, 27.883], [-0.001, 1.821, 30.008], [1.619, 0.901, 30.555], [1.573, 0.818, 27.0], [-1.583, 4.609, 27.758], [-1.506, 4.668, 29.716], [-0.001, 3.714, 30.443], [0.001, 3.756, 27.094], [3.182, 1.82, 27.807], [3.185, 1.741, 29.9], [4.746, 0.908, 30.575], [4.789, 0.814, 27.0], [1.582, 4.609, 27.767], [1.512, 4.67, 29.733], [3.19, 3.709, 30.541], [3.18, 3.779, 27.093]]}, "run_times": ["r²SCAN+rVV10 relaxation of the 32-atom cell in our DFT code, 2 runs (32 atoms): 26 to 37 s each on 16 vCPUs (AMD EPYC, Intel Xeon).", "HSE06 levels of the 32-atom cell in our DFT code, 2 runs (32 atoms): 17 to 38 s each on 16 vCPUs (AMD EPYC).", "r²SCAN+rVV10 relaxation of a random cell of 256 atoms in our DFT code, 18 runs (256 atoms): 102 to 631 s each on 32 vCPUs (AMD EPYC, Intel Xeon).", "HSE06 levels of a random cell of 256 atoms in our DFT code, 6 runs (256 atoms): 110 to 306 s each on 32 vCPUs (AMD EPYC, Intel Xeon).", "HSE06 levels of a random cell of 256 atoms in our DFT code, 6 runs (256 atoms): 15 to 17 s each on one H100.", "HSE06 levels of a random cell of 256 atoms in our DFT code, 6 runs (256 atoms): 16 to 20 s each on one H200."]}